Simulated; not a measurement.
{"formula": "SrZrN2", "space_group": "R-3m", "property": "Seebeck coefficient against doping and temperature", "of": {"carriers": "holes"}, "method": {"name": "Boltzmann equation at a constant relaxation time, on r²SCAN's bands with spin–orbit coupling", "program": "The DFT code and BoltzTraP2 26.3.1", "known_error": "In our tests on 18 doped crystals with gaps under 1 eV in r²SCAN, it missed 76 measured coefficients by 24 μV/K in the median, and nine in ten by under 100."}, "notes": ["BoltzTraP2 interpolated the bands from 242 k-points that symmetry leaves distinct, and misses further points near the edges by about 1 meV.", "The undoped values hang on the gap, and the coefficient above all on the assumption that electrons and holes have the same relaxation time. At 300 K they hold only for a perfect crystal, since a real one's defects can outnumber so few carriers. At 300 K the coefficient can be tens of μV/K off, since the sums count no state over 18 kT from the Fermi level.", "Each mass is that of one parabolic band with as many holes and the same conductivity or Seebeck coefficient. Those are of the holes alone, and count the undoped crystal's own among them.", "The values without an axis are for grains of all orientations side by side.", "While one sign of carrier conducts, the coefficient depends on how the relaxation time changes with energy, and not on its length. The second set of values has scattering in proportion to the density of states, which in doped crystals missed measurements by more, nearly always falling short, and sometimes had the wrong sign.", "Doping only moves the Fermi level in the static crystal's bands, which is crude at 10²¹ per cm³. Phonon drag and polarons are left out, and whether the crystal can be so doped or so heated isn't calculated."], "caution": "Some of these results are doubtful; see the notes after them.", "structure": {"cell": {"a": 3.373, "c": 17.751}, "sites": [["Sr", "3a", 0, 0, 0], ["Zr", "3b", 0, 0, 0.5], ["N", "6c", 0, 0, 0.2335]], "relaxed_in": "r²SCAN", "starting_structure": "a calculated one from the Materials Project"}, "values": {"net_doping_per_cm3": [1e+18, 1e+19, 1e+20, 1e+21], "seebeck_coefficient_microvolt_per_K": {"300 K": [473, 282, 122, 50], "600 K": [527, 390, 209, 107], "900 K": [-95, 366, 289, 159]}, "seebeck_coefficient_with_scattering_by_density_of_states_microvolt_per_K": {"300 K": [380, 198, 71, -6], "600 K": [431, 303, 129, 6], "900 K": [-201, 229, 179, 34]}, "seebeck_coefficient_by_axis_microvolt_per_K": {"a": {"300 K": [474, 283, 122, 44], "600 K": [536, 388, 204, 98], "900 K": [-43, 377, 280, 150]}, "c": {"300 K": [469, 277, 119, 67], "600 K": [488, 403, 227, 134], "900 K": [-225, 328, 322, 187]}}, "conductivity_over_relaxation_time_1e18_per_ohm_m_s": {"300 K": [0.047, 0.47, 4.5, 32], "600 K": [0.045, 0.42, 4.1, 31], "900 K": [0.25, 0.42, 3.6, 29]}, "conductivity_over_relaxation_time_by_axis_1e18_per_ohm_m_s": {"a": {"300 K": [0.058, 0.58, 5.6, 37], "600 K": [0.055, 0.52, 5.0, 35], "900 K": [0.27, 0.5, 4.2, 33]}, "c": {"300 K": [0.026, 0.25, 2.3, 23], "600 K": [0.025, 0.23, 2.2, 22], "900 K": [0.22, 0.27, 2.2, 22]}}, "undoped_seebeck_coefficient_microvolt_per_K": {"300 K": -401, "600 K": -244, "900 K": -192}, "undoped_seebeck_coefficient_with_scattering_by_density_of_states_microvolt_per_K": {"300 K": -348, "600 K": -296, "900 K": -266}, "undoped_seebeck_coefficient_by_axis_microvolt_per_K": {"a": {"300 K": -268, "600 K": -168, "900 K": -145}, "c": {"300 K": -721, "600 K": -424, "900 K": -301}}, "undoped_conductivity_over_relaxation_time_1e18_per_ohm_m_s": {"300 K": 1.6e-05, "600 K": 0.019, "900 K": 0.27}, "undoped_conductivity_over_relaxation_time_by_axis_1e18_per_ohm_m_s": {"a": {"300 K": 1.7e-05, "600 K": 0.02, "900 K": 0.28}, "c": {"300 K": 1.4e-05, "600 K": 0.017, "900 K": 0.25}}, "undoped_carriers_of_each_sign_per_cm3": {"300 K": 110000000000000.0, "600 K": 1.4e+17, "900 K": 2.2e+18}, "fermi_level_below_the_valence_band_top_eV": {"300 K": [-0.07, 0.0, 0.09, 0.3], "600 K": [-0.21, -0.09, 0.05, 0.27], "900 K": [-0.3, -0.2, -0.01, 0.23]}, "conductivity_mass_in_electron_masses": {"300 K": [0.6, 0.6, 0.63, 0.88], "600 K": [0.66, 0.67, 0.69, 0.91], "900 K": [0.77, 0.77, 0.79, 0.97]}, "seebeck_mass_in_electron_masses": {"300 K": [0.85, 0.88, 0.99, 1.7], "600 K": [1.0, 1.0, 1.1, 1.9], "900 K": [1.4, 1.4, 1.5, 2.2]}, "highest_power_factor_over_relaxation_time_1e10_W_per_m_K2_s": {"300 K": 7.9, "600 K": 35, "900 K": 74}, "doping_at_that_power_factor_per_cm3": {"300 K": 1e+21, "600 K": 1e+21, "900 K": 1e+21}, "seebeck_coefficient_at_that_power_factor_microvolt_per_K": {"300 K": 50, "600 K": 107, "900 K": 159}, "with_a_coefficient_of_at_least_100_microvolt_per_K": {"highest_power_factor_over_relaxation_time_1e10_W_per_m_K2_s": {"300 K": 6.6}, "doping_at_that_power_factor_per_cm3": {"300 K": 1e+20}, "seebeck_coefficient_at_that_power_factor_microvolt_per_K": {"300 K": 124}}, "gap_of_these_bands_eV": 0.61}, "ground_state": {"method": "r²SCAN", "program": "dft", "energy_above_hull_meV_per_atom": 0, "magnetic_order": "none"}, "notes_on_the_results": {"notes": ["The undoped crystal's own electrons and holes change the coefficient by 10 μV/K or more up to 10¹⁸ per cm³ at 600 K and up to 10¹⁹ at 900 K, and the second set's often at heavier doping and lower temperature too. Those values, of which some even have their sign reversed, hang on the gap, and on giving electrons and holes the same relaxation time. r²SCAN usually makes a gap too narrow. HSE06 gives these bands a gap of 1.15 eV.", "The bands have a gap of 0.61 eV, against a gap of 0.63 eV without spin–orbit coupling.", "Within 0.3 eV of their top, the valence bands have maxima at Γ (one valley), at Γ (one valley, 0.04 eV lower) and at Γ (one valley, 0.23 eV lower).", "The highest power factor is sought among the dopings of 10¹⁷ to 10²¹ per cm³ that give the coefficient the carriers' own sign, and leave the Fermi level within 0.5 eV of the gap. At 300, 600 and 900 K it is still rising at one of those limits. At 300 K its coefficient is under 100 μV/K in size, so the carriers' own conduction of heat would leave a poor thermoelectric.", "The remaining notes are on the crystal's structure and ground state.", "At its size, the gap in r²SCAN is typically 20 to 40% too narrow, by our tests, and can be under half the real one."]}, "run_times": {"this_property": ["r²SCAN+SOC single point with band energies, 2 runs (4 atoms, 432 k-points): 24 s (bands at 88 k-points) and 24 s (bands at 82 k-points) on 4 vCPUs (AMD EPYC).", "r²SCAN+SOC single point with band energies (4 atoms, 432 k-points, bands at 112 k-points): 8 s on 16 vCPUs (AMD EPYC).", "BoltzTraP2, band interpolation and Boltzmann transport (4 atoms, 4 bands, 242 irreducible k-points): 6 s on 4 vCPUs (AMD EPYC).", "BoltzTraP2, band interpolation and search for valleys (4 atoms, 4 bands, 242 irreducible k-points): 5 s on 4 vCPUs (AMD EPYC).", "Together these used 6.1 vCPU-minutes."]}}